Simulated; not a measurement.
{"formula": "AuOF", "space_group": "R-3", "property": "point defect", "of": {"defect": "C on O's site"}, "method": {"name": "HSE06 supercell at one k-point, with the atoms held where r²SCAN left them after a search in PBEsol, and corrected for its size", "program": "VASP 6.6.1, with our DFT code for the band gap and the permittivities, and pydefect 0.10.1 for the correction"}, "notes": ["Charges from 0 to −2 were calculated, in a supercell of 72 atoms whose images lie 11.3 Å apart. There, at one mean-value k-point, away from Γ, VASP relaxed seven defect structures with PBEsol, and then, with r²SCAN, the best at each charge that the defect held. A relaxation stops, often at its first step in the second functional, once it is predicted to gain under 4 meV more in the first or 8 meV in the second, and that gain is counted. One that runs out of steps may have up to 50 meV left. The size correction (after Kumagai and Oba) uses a static permittivity of 4.9 to 5.1 by axis.", "Only the nearest neighbours are listed, so longer bonds may be left out.", "The remaining notes are on the crystal's structure and ground state.", "In our tests on compounds of Rh, Ir, Pd, Pt or Au with oxygen or a halogen, the gap in r²SCAN was typically 30 to 50% narrower than HSE06's, which may itself be too wide."], "caution": "Some of these results are doubtful; see the notes after them.", "values": {"host_band_gap_eV": 3.23, "stable_charges": [0], "further_charges_may_be_stable": true, "transition_levels": []}, "structure": {"cell": {"a": 13.35, "c": 6.239}, "sites": [["Au", "18f", 0.0537, 0.4658, 0.1795], ["O", "18f", 0.0054, 0.5837, 0.1201], ["F", "18f", 0.0725, 0.2136, 0.7899]], "relaxed_in": "r²SCAN", "starting_structure": "a guess, made by putting other elements into another crystal's structure, and relaxing or resizing it with learned potentials"}, "ground_state": {"method": "r²SCAN", "program": "our DFT code", "energy_above_hull_meV_per_atom": 0, "magnetic_order": "none"}, "notes_on_the_results": {"notes": ["VASP then ran HSE06 on one of the defect's structures and on the perfect cell, with the atoms held. Those are the states that were stable in r²SCAN or might become so, and the hybrid hasn't tested any other charge. The valence-band top is the perfect cell's highest level, moved by r²SCAN's step from its k-point to the true top, and the gap of 3.2 eV is HSE06's by our DFT code. These values leave out spin–orbit coupling, which narrows the ground state's gap by 0.03 eV.", "The defect is neutral at every Fermi level, with no level found in the gap. No positive state was found to be stable in the gap. No negative state was found to be stable in the gap.", "Counting from the valence-band top, the study from r²SCAN's energies, in the same gap, has no level in the gap.", "At a charge of 0, it has 3 Au at 1.92 Å, where O had 3 Au at 1.98 to 2.01 Å, and lies 0.4 Å off the site.", "No run was made at a positive charge, since the search stops where PBEsol shows no level of the defect's own for more holes, so such a state isn't ruled out.", "HSE06 often makes so wide a gap too narrow, by a few tenths of an eV or, in the widest, by over 2 eV, so levels may lie further from one edge or both than is given, and one just inside the true gap may be missed."], "on_the_method": {"known_error": "Only two deep acceptors' levels were checked, which were 0.06 and 0.13 eV deeper than measured."}}, "run_times": {"this_property": ["Our DFT code, r²SCAN single point (18 atoms, 32 k-points): 9 s on 4 vCPUs (AMD EPYC).", "Our DFT code, HSE06 single point with band energies (18 atoms, 32 k-points, bands at 2 k-points): 71 s on 16 vCPUs (AMD EPYC).", "Our DFT code, r²SCAN single point with band energies (18 atoms, 80 k-points, bands at 4 k-points): 12 s on 4 vCPUs (AMD EPYC).", "Our DFT code, r²SCAN DFPT Γ-point phonons, permittivity and Born charges with their ground state (18 atoms, 54 k-points, further k-points of its own for the field's response): 44 s on 16 vCPUs (AMD EPYC).", "pydefect, finite-size charge corrections, 4 runs: 2 to 4 s each on 4 vCPUs (AMD EPYC), summing to 12 s.", "Its runs, timed or not, include those on the perfect crystal, and the semilocal search for the defect's structures."]}}